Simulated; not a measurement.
{"formula": "BaCaPd4In2", "space_group": "P-6m2", "property": "Bader charges", "method": {"name": "r²SCAN, with Bader's analysis of the density", "program": "our DFT code", "known_error": "In our tests on over 100 crystals, our DFT code's and VASP's mean charges of an element differed by 0.01 e in the median, and by about 0.3 e at most, in perchlorates, where our DFT code's match a calculation with all the electrons."}, "notes": ["A Bader charge is not an oxidation state: in a salt it's usually smaller, and in an alloy it also counts how the atoms share the space.", "Our own script averages the atoms' charges, and gives any maximum of the density on a bond between two like atoms of a non-metal or metalloid to those atoms.", "Electrons between the atoms, as in an electride, count as an atom's unless the density has a maximum there."], "structure": {"cell": {"a": 4.616, "c": 10.115}, "sites": [["Ba", "1a", 0, 0, 0], ["Ca", "1d", "1/3", "2/3", 0.5], ["Pd", "2g", 0, 0, 0.3334], ["Pd", "2h", "1/3", "2/3", 0.2171], ["In", "2i", "2/3", "1/3", 0.2732]], "relaxed_in": "r²SCAN", "starting_structure": "a calculated one from the Open Quantum Materials Database"}, "values": {"mean_charges_e": {"Ba": 1.25, "Ca": 1.41, "Pd": -0.81, "In": 0.3}, "mean_basin_volumes_Å3": {"Ba": 28.9, "Ca": 13.9, "Pd": 24.4, "In": 23.2}}, "ground_state": {"method": "r²SCAN", "program": "our DFT code", "energy_above_hull_meV_per_atom": 26, "magnetic_order": "none"}, "run_times": {"this_property": ["Our DFT code, r²SCAN single point with Bader charges (8 atoms, 605 k-points): 26 s on 4 vCPUs (AMD EPYC)."]}}